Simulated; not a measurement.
{"formula": "La3Pt5Si", "space_group": "Imma", "property": "electric field gradients and quadrupole couplings", "method": {"name": "r²SCAN", "program": "dft", "known_error": "These runs use's own PAW data, which differ from the ground state's."}, "notes": ["The gradients are for atoms at rest. Vzz is the tensor's principal value of largest size. A coupling is the size of eQVzz/h, for the isotope's tabulated quadrupole moment Q (Stone, IAEA, INDC(NDS)-0833, 2021). A site's number counts its element's sites in the structure's order.", "Spin–orbit coupling is left out, which can move the gradients at and beside Pt. In our tests it moved some heavy elements' by next to nothing, and Bi's in Bi₂Se₃ by over half."], "caution": "Some of these results are doubtful; see the notes after them.", "structure": {"cell": {"a": 7.499, "b": 13.181, "c": 7.62}, "sites": [["La", "4e", 0, 0.25, 0.631], ["La", "8h", 0, 0.0487, 0.2746], ["Pt", "4c", 0.25, 0.25, 0.25], ["Pt", "16j", 0.1981, 0.1095, 0.936], ["Si", "4e", 0, 0.25, 0.0395]], "relaxed_in": "r²SCAN", "starting_structure": "a guess, made by putting other elements into another crystal's structure, and relaxing or resizing it with learned potentials"}, "values": {"sites": {"La1": {"Vzz_1e21_V_per_m2": 4.33, "asymmetry": 0.87, "isotope": "139La", "quadrupole_coupling_size_MHz": 21.5, "highest_NQR_line_MHz": 4.24}, "La2": {"Vzz_1e21_V_per_m2": 3.9, "asymmetry": 0.23, "isotope": "139La", "quadrupole_coupling_size_MHz": 19.4, "highest_NQR_line_MHz": 4.14}, "Pt1": {"Vzz_1e21_V_per_m2": -23.2, "asymmetry": 0.06, "Vzz_axis": "towards a neighbouring Si"}, "Pt2": {"Vzz_1e21_V_per_m2": 21.0, "asymmetry": 0.85, "Vzz_axis": "at 87° to its shortest bond (to Si)"}, "Si": {"Vzz_1e21_V_per_m2": 0.39, "asymmetry": 0.35}}}, "ground_state": {"method": "r²SCAN", "program": "dft", "energy_above_hull_meV_per_atom": 16, "magnetic_order": "none"}, "notes_on_the_results": {"notes": ["By Löwdin's projections in the DFT code, Pt1's d orbitals hold 9.06 electrons, and dxy + dx²−y² − (dxz + dyz)/2 − dz² is +0.16, with z along the axis of Vzz; Pt2's d orbitals hold 9.01 electrons, and dxy + dx²−y² − (dxz + dyz)/2 − dz² is −0.02, with z along the axis of Vzz. These counts move charge from anions to cations, so they compare only between sites with like neighbours, and to about 0.03 electron. A positive imbalance makes Vzz more positive, but uneven p orbitals, which aren't counted, often outweigh it.", "The gradient at Pt1 and Pt2 is what is left of large parts that cancel.", "At La1, La2 and Si, a coarser mesh of k-points may change the gradient by up to a quarter, or by 0.04 × 10²¹ V/m² where it is small.", "We haven't compared a gradient at Pt1 and Pt2 with measurement, so the known error doesn't cover it.", "Where the asymmetry is near 1, Vzz's sign and axis say little."]}, "run_times": {"this_property": ["r²SCAN single point with electric field gradients (18 atoms, 576 k-points): 8.3 min on 4 vCPUs (Intel Xeon).", "r²SCAN single point with electric field gradients on a coarser k-mesh as a check (18 atoms, 245 k-points): 2.0 min on 4 vCPUs (Intel Xeon).", "r²SCAN single point (18 atoms, 245 k-points): 42 s on 16 vCPUs (Intel Xeon).", "Together these used 53 vCPU-minutes."]}}